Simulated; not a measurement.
{"formula": "Ba2Pt3In5", "space_group": "Ibam", "property": "Bader charges", "method": {"name": "r²SCAN, with Bader's analysis of the density", "program": "our DFT code", "known_error": "In our tests on over 100 crystals, our DFT code's and VASP's mean charges of an element differed by 0.01 e in the median, and by about 0.3 e at most, in perchlorates, where our DFT code's match a calculation with all the electrons."}, "notes": ["Sites are numbered by element in the order of the structure's list, and are given only where an element's atoms differ by 0.05 e or more.", "A Bader charge is not an oxidation state: in a salt it's usually smaller, and in an alloy it also counts how the atoms share the space.", "Our own script averages the atoms' charges, and gives any maximum of the density on a bond between two like atoms of a non-metal or metalloid to those atoms.", "Electrons between the atoms, as in an electride, count as an atom's unless the density has a maximum there.", "The values leave out spin–orbit coupling."], "structure": {"cell": {"a": 10.896, "b": 14.095, "c": 6.747}, "sites": [["Ba", "8j", 0.2349, 0.1209, 0], ["Pt", "4a", 0, 0, 0.25], ["Pt", "8j", 0.1322, 0.3841, 0], ["In", "4b", 0.5, 0, 0.25], ["In", "8g", 0, 0.2731, 0.25], ["In", "8j", 0.1213, 0.879, 0]], "relaxed_in": "r²SCAN", "starting_structure": "a calculated one from the Alexandria database"}, "values": {"mean_charges_e": {"Ba": 1.31, "Pt": -1.28, "In": 0.24}, "charges_of_unlike_sites_e": {"Pt1": -1.12, "Pt2": -1.37, "In1": 0.51, "In2": 0.13, "In3": 0.23}, "mean_basin_volumes_Å3": {"Ba": 27.0, "Pt": 29.3, "In": 23.5}}, "ground_state": {"method": "r²SCAN", "program": "our DFT code", "energy_above_hull_meV_per_atom": 44, "magnetic_order": "none"}, "run_times": {"this_property": ["Our DFT code, r²SCAN single point with Bader charges (20 atoms, 192 k-points): 35 s on 16 vCPUs (Intel Xeon)."]}}